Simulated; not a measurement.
{"formula": "KAg2PuCl6", "space_group": "R-3", "property": "magnetic ground state among collinear orders", "method": {"name": "r²SCAN+rVV10", "program": "dft", "known_error": "On compounds of Ce, Yb and the actinides in our tests, it told rightly whether a magnet has a net moment or is an antiferromagnet in 29 of 41, and gave moments to 30 of 43 that have no magnetic order."}, "notes": ["The moments are spins alone, and a site's is that within a sphere whose radius is about 0.4 of its atom's shortest bond.", "The values with spin–orbit coupling rest on a further run, with no atom moved and the spins started along c. All the others leave it out. A small change in an actinide's spin doesn't show that the coupling matters little.", "A partly filled 5f shell has several states in r²SCAN, and a calculation can end in one that is up to 0.1 eV per atom above the lowest, with another gap and another ranking of the magnetic orders.", "The moments on plutonium are the spins alone, without the orbital moment, which opposes the spin and is usually as large or larger. The real moments on plutonium, and their order, may be quite different, or they may vanish. With five 5f electrons plutonium's real moment is about 1 μB at most, and with six it is zero, so a larger spin here doesn't mean a larger real moment.", "r²SCAN puts the filled 5f levels of plutonium too high and the empty ones too low, so the real gap may be much wider than r²SCAN's, as it was by 1.5 to 2 eV in our tests of three dioxides.", "With spin–orbit coupling a gap in r²SCAN+rVV10 is usually too narrow, so it needn't be nearer the real one than the gap without."], "caution": "Some of these results are doubtful; see the notes after them.", "values": {"magnetic_order": "ferromagnetic", "kind_of_order_is_decided_in_this_method": false, "net_moment_μB_per_formula_unit": 5.0, "magnetisation_T": 0.21, "site_moments_μB": {"Pu": 4.71}, "with_spin_orbit": {"sizes_of_spin_moments_μB": {"Pu": 4.54}, "net_spin_moment_μB_per_formula_unit": 4.85}, "without_it_on_the_same_k_points": {"sizes_of_spin_moments_μB": {"Pu": 4.71}, "net_spin_moment_μB_per_formula_unit": 5.0}}, "structure": {"cell": {"a": 7.058, "c": 19.591}, "sites": [["K", "3a", 0, 0, 0], ["Ag", "6c", 0, 0, 0.3194], ["Pu", "3b", 0, 0, 0.5], ["Cl", "18f", 0.0151, 0.3755, 0.0818]], "relaxed_in": "r²SCAN+rVV10", "starting_structure": "a calculated one from the Alexandria database"}, "ground_state": {"method": "r²SCAN+rVV10", "program": "dft", "energy_above_hull_meV_per_atom": 71}, "notes_on_the_results": {"notes": ["By their coarse meshes of k-points, the list's energies can be several meV off.", "The crystal's relaxation moved far from the starting structure.", "The crystal's relaxation began in space group R3 with 10 atoms in the primitive cell, and ended within 0.03 Å of the higher symmetry of space group R-3.", "The magnetic order is undecided, since the lowest states are too close to rank with confidence. One of them has opposed spins and no net moment, and the values are for another.", "This is the lowest state found from five collinear starts. The list's distances and energies, per Pu, are from rougher runs with fewer k-points, on the structure to which parallel spins first relaxed. With the two compared states relaxed and with the full k-points, the best other state lies 0.1 meV per Pu higher. The list leaves out further states, from +0.1 up.", "Parallel spins gain 19.6 meV per Pu by a distortion that changes the crystal's symmetry, to which an opposed order led, and the comparison allows for that. Much of that gain may come from another filling of the f orbitals, and not from the atoms' moves.", "A distortion to a lower symmetry strains the crystal by up to 0.5% and shifts atoms by up to 0.01 Å, which is averaged out in the structure that is given. Before that averaging, Pu has 6 Cl (2 at 2.71, 2 at 2.72 and 2 at 2.74 Å)."]}}